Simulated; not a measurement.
{"formula": "Mn3VO8", "space_group": "Cmc2_1", "property": "relaxed structure and formation energy", "method": {"name": "r²SCAN+U (U = 1.7 eV on Mn and 1 eV on V)", "program": "dft", "known_error": "On oxides and halides with a U in our tests, it missed measured formation enthalpies by 0.03 eV per atom and volumes by 1% on average. Its competing phases and elements may have used any of our builds. Put on one zero, their energies agreed within 0.13 meV per atom in nine of ten, but about one magnetic run in fifty ended in another state."}, "notes": ["A learned potential took the relaxation's first steps, and DFT finished it. No distortion of lower symmetry was looked for, except any that an order of spins or orbitals brings, so the crystal may be unstable against one.", "The hull is built from a list of measured and predicted phases of these elements, in the same method. Most of those were relaxed by a learned potential and then loosely by DFT, which in a few left the potential's cell as it was.", "The energies of the metals with a U, and of O₂, F₂ and Cl₂, each have a shift that is fitted to measured formation enthalpies.", "A label such as Mn1 counts that element's sites, in the structure's order.", "The formation energy is relative to Mn's fitted energy, V's fitted energy and O₂'s fitted energy.", "Its gap is called direct or indirect in the zone of the magnetic cell, which is twice as large as the crystal's primitive cell and folds its bands.", "In our tests on oxides, the gap in r²SCAN with a U missed measured ones by 0.5 eV on average, and was about as often too wide as too narrow.", "r²SCAN+U can choose the wrong magnetic order, or give one to a crystal that really has none.", "With a U, an order of the d orbitals can distort a crystal far more than it really does."], "caution": "Some of these results are doubtful; see the notes after them.", "structure": {"cell": {"a": 5.672, "b": 9.836, "c": 8.81}, "sites": [["Mn", "4a", 0, 0.1667, 0], ["Mn", "8b", 0.2478, 0.4148, 0.0019], ["V", "4a", 0, 0.3347, 0.7199], ["O", "4a", 0, 0.0015, 0.3967], ["O", "4a", 0, 0.169, 0.6137], ["O", "4a", 0, 0.3316, 0.1114], ["O", "4a", 0, 0.4789, 0.8781], ["O", "8b", 0.2192, 0.26, 0.8765], ["O", "8b", 0.2481, 0.4169, 0.6141]], "relaxed_in": "r²SCAN+U (U = 1.7 eV on Mn and 1 eV on V)", "before_relaxation": {"source": "a calculated one from the Materials Project", "space_group": "P6_3mc", "cell": {"a": 5.791, "c": 8.957}, "sites": [["Mn", "6c", 0.168, 0.832, 0], ["V", "2b", "1/3", "2/3", 0.2821], ["O", "2a", 0, 0, 0.1055], ["O", "2b", "1/3", "2/3", 0.8915], ["O", "6c", 0.1681, 0.8319, 0.3892], ["O", "6c", 0.4791, 0.5209, 0.1267]]}}, "values": {"formation_energy_eV_per_atom": -1.947, "energy_above_hull_meV_per_atom": 75, "band_gap_eV": 0.96, "gap_is_direct": true, "least_direct_gap_eV": 0.96, "density_g_per_cm3": 4.65, "volume_Å3_per_atom": 10.24, "magnetic_order": "antiferromagnetic", "kind_of_order_is_decided_in_this_method": true, "net_moment_μB_per_formula_unit": 0.0, "dimensions_of_bonding": 3, "is_polar": true, "nearest_neighbours_Å": {"V–O": 1.87, "Mn–O": 1.89}, "neighbours": {"Mn1 and Mn2": "6 O at 1.89 to 1.93 Å [MnO₆ octahedron, angles 82 to 99°]", "V": "6 O at 1.87 to 2.00 Å [VO₆ octahedron, angles 77 to 98°]", "O1 and O3": "3 Mn at 1.89 to 1.90 Å", "O2, O4, O5 and O6": "1 V at 1.87 to 2.00 Å and 2 Mn at 1.89 to 1.93 Å"}, "shortest_distances_of_other_pairs_Å": {"Mn–Mn": 2.81, "Mn–V": 2.96}, "lowest_mixture_of_other_formulas": [{"formula": "MnO2", "space_group": "P4_2/mnm", "share_of_atoms": 0.625, "formation_energy_eV_per_atom": -1.836, "structure_is_from": "the Materials Project"}, {"formula": "MnV2O6", "space_group": "C2/m", "share_of_atoms": 0.375, "formation_energy_eV_per_atom": -2.333, "structure_is_from": "the Materials Project"}], "energy_above_that_mixture_meV_per_atom": 75}, "notes_on_the_results": {"notes": ["The crystal's structure is within 0.1 Å of space group P6_3mc.", "The crystal's relaxation began in space group P6_3mc with 24 atoms in the primitive cell, and didn't keep that symmetry.", "Through its 6 O, each Mn shares edges with 4 Mn and 1 V, and corners with 2 V. Through its 6 O, V shares edges with 3 Mn, and corners with 6 Mn.", "Learned potentials relaxed some other structures of this formula and put them higher, and DFT didn't calculate them, so one may still be lower.", "Occupations of the d shells' natural orbitals, out of 1 for each spin, with U = 1.7 eV on Mn and 1 eV on V: Mn1, majority 0.99 × 3, 0.52, 0.50 and minority 0.32, 0.31, 0.14, 0.11, 0.10; Mn2, majority 0.99 × 3, 0.52, 0.50 and minority 0.32, 0.31, 0.14, 0.12, 0.10; V, majority 0.91, 0.35, 0.34, 0.26, 0.20 and minority 0.30 × 2, 0.19, 0.15, 0.12.", "The electrons with a U may settle in several states, and this is the lowest that a search found in this cell. The orbitals with a U have less symmetry than the starting structure, and the atoms were free to follow."]}, "run_times": {"relaxation_and_ground_state": ["The learned potential PET-OMat, first guess at the structure, which DFT may not use (24 atoms): 11 s on 4 vCPUs (AMD EPYC).", "r²SCAN+U single point, 3 runs (24 atoms, 48 k-points, spin-polarised): 48 s to 3.7 min each on 4 vCPUs (AMD EPYC), summing to 8.1 min.", "r²SCAN+U search for the lowest filling of the orbitals, 3 runs (spin-polarised, light settings): from 3.3 min (24 atoms, 12 k-points) to 16 min (24 atoms, 18 k-points) on 4 vCPUs (AMD EPYC), summing to 27 min.", "r²SCAN+U single point, 6 runs: from 32 s (24 atoms, 75 k-points, light settings) to 69 s (24 atoms, 48 k-points, spin-polarised) on 4 vCPUs (AMD EPYC), summing to 4.8 min.", "r²SCAN+U single point, 43 runs (spin-polarised): from 14 s (24 atoms, 45 k-points) to 4.4 min (48 atoms, 54 k-points, light settings) on 16 vCPUs, summing to 36 min.", "r²SCAN+U relaxation, 9 runs (spin-polarised): from 64 s (24 atoms, 180 k-points, 2 steps) to 4.8 min (48 atoms, 45 k-points, 8 steps) on 16 vCPUs, summing to 21 min.", "r²SCAN+U single point with band energies, 2 runs (48 atoms, 90 k-points, spin-polarised): 84 s (bands at 23 k-points) and 1.9 min (bands at 70 k-points) on 16 vCPUs.", "Together these used 19 vCPU-hours."]}}